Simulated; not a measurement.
{"formula": "YbOBr", "space_group": "P4/nmm", "property": "magnetic ordering temperature, exchange couplings and magnons", "method": {"name": "r²SCAN+rVV10 fit to collinear orders' energies, with a classical Monte Carlo", "program": "The DFT code and UppASD 6.0.2", "known_error": "Our tests had too few crystals with such spins to give its error."}, "notes": ["These values belong to the calculated collinear order, which may well not be the real one, and another order would have others.", "The couplings are from the energies of collinear orders, with the relaxed crystal held. 15 runs were made, in cells of up to 24 atoms. The k-meshes have 54 to 192 points.", "The Curie–Weiss temperature is much rougher than an ordering temperature, and can have the wrong sign where couplings compete.", "With the same couplings, quantum spins S would have mean-field and Curie–Weiss temperatures (S + 1)/S times as large as these classical ones.", "The remaining notes are on the crystal's structure and ground state.", "r²SCAN binds trivalent Yb too weakly, by about 0.6 eV for each Yb atom beyond its usual error, and divalent YbCl₂ by 0.4, in our tests against measurement. It also puts Yb's filled 4f levels too high, which narrows the gap of a compound of divalent Yb or closes it.", "The ground state's two gaps alone don't show whether spin–orbit coupling has inverted the bands.", "Beside the open 4f shell of trivalent Ce, Eu or Yb, the gap in r²SCAN+rVV10 usually opens at the 4f levels, and was 4 to 8 times too narrow in our tests on five oxides.", "r²SCAN+rVV10 can choose the wrong magnetic order, or give one to a crystal that really has none."], "caution": "Some of these results are doubtful; see the notes after them.", "structure": {"origin_choice": 2, "cell": {"a": 3.746, "c": 8.318}, "sites": [["Yb", "2c", 0.25, 0.25, 0.1362], ["O", "2a", 0.75, 0.25, 0], ["Br", "2c", 0.25, 0.25, 0.6687]], "relaxed_in": "r²SCAN+rVV10", "starting_structure": "a measured one from the Crystallography Open Database"}, "values": {"curie_temperature_K": null}, "ground_state": {"method": "r²SCAN+rVV10", "program": "dft", "energy_above_hull_meV_per_atom": 5, "magnetic_order": "ferromagnetic", "kind_of_order_is_decided_in_this_method": false}, "notes_on_the_results": {"notes": ["Because of the f moments of Yb, none of the figures below is given as a value.", "They are fitted to E = −Σ J e·e over pairs of unit vectors, so a positive J favours parallel spins. There are 6 couplings, out to 7.5 Å, which take in those of longer bonds. Of the couplings, 1 is too small to tell from none, and taken as none. The fit misses the energies by 0.01 meV per spin, where those energies span 3.1 meV per spin. The spins are Yb 1.0 μB, by the orders' net moments. Spin–orbit coupling is left out, and the functional describes the f moments of Yb badly, so what follows may be far from the truth.", "The chief couplings in meV, each with the first atom's number of such neighbours: Yb–Yb +0.73 (4 at 3.49 Å), −0.33 (4 at 3.75 Å), −0.05 (4 at 5.30 Å), +0.02 (8 at 6.34 Å), −0.01 (4 at 7.49 Å).", "All of one atom's couplings add up to: Yb +1.52 meV.", "Cooled in UppASD, the model ends in a spiral or canted state, under 0.01 meV per spin below this order. That gain is 0.4% of the cooled state's energy. In that state the Yb–Yb pairs at 3.49 Å that are parallel in this order have a mean cosine of +0.90, and the Yb–Yb pairs at 3.75 Å that are parallel in this order have a mean cosine of +0.81. The gain is under twice what the fit misses its own energies by, so it doesn't show which state is really lower.", "In a classical Monte Carlo (UppASD) the cooled state orders at 0.31 K, against 5.9 K in mean field. That state isn't the collinear order that was calculated. In one direction its order has next to no stiffness, since its layers or chains are hardly coupled or since couplings cancel, and a lone layer or chain of such spins never quite orders. So the Monte Carlo's figure is only an estimate: the temperature at which the order spreads across the finite sample that was simulated, or across one of its layers. Whether and where the real crystal orders would depend on its anisotropy and on quantum fluctuations, which are left out. The Curie–Weiss temperature is +5.9 K.", "The remaining notes are on the crystal's structure and ground state.", "The crystal lies 5 meV per atom above another structure of this formula, one built by analogy with a form of YbOCl, in space group R-3m.", "The magnetic order is undecided, since the lowest states are too close to rank with confidence."]}, "run_times": {"this_property": ["r²SCAN+rVV10 single point, 8 runs (spin-polarised): from 26 s (6 atoms, 192 k-points) to 83 s (12 atoms, 98 k-points) on 4 vCPUs (AMD EPYC), summing to 6.9 min.", "r²SCAN+rVV10 single point, 7 runs (spin-polarised): from 34 s (12 atoms, 84 k-points) to 1.7 min (24 atoms, 54 k-points) on 16 vCPUs (AMD EPYC), summing to 7.7 min.", "UppASD, classical Heisenberg Monte Carlo temperature scan with the model's ground state (2 spins and 24 couplings per cell, supercells of some thousands of spins): 77 s on 16 vCPUs (Intel Xeon).", "Together these used 2.9 vCPU-hours."]}}